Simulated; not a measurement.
{"formula": "Zn2GaAsO6", "space_group": "C2/c", "property": "relaxed structure and formation energy", "method": {"name": "r²SCAN", "program": "dft", "known_error": "On oxides and halides in our tests, it missed measured formation enthalpies by 0.07 eV per atom and volumes by 1% on average. Its competing phases and elements may have used any of our builds. Put on one zero, their energies agreed within 0.13 meV per atom in nine of ten, but about one magnetic run in fifty ended in another state."}, "notes": ["A learned potential took the relaxation's first steps, and DFT finished it. No distortion of lower symmetry was looked for, except any that an order of spins or orbitals brings, so the crystal may be unstable against one.", "The hull is built from a list of measured and predicted phases of these elements, in the same method. Most of those were relaxed by a learned potential and then loosely by DFT, which in a few left the potential's cell as it was.", "A label such as O1 counts that element's sites, in the structure's order.", "Our list of phases has no other structure of this formula, so none was compared.", "The gap in r²SCAN is typically 20 to 30% too narrow, by our tests."], "values": {"formation_energy_eV_per_atom": -1.661, "energy_above_hull_meV_per_atom": 37, "cohesive_energy_eV_per_atom": 4.23, "band_gap_eV": 2.67, "gap_is_direct": false, "least_direct_gap_eV": 2.7, "density_g_per_cm3": 5.89, "volume_Å3_per_atom": 10.47, "magnetic_order": "none", "dimensions_of_bonding": 3, "is_polar": false, "nearest_neighbours_Å": {"As–O": 1.77, "Ga–O": 1.92, "Zn–O": 1.92}, "neighbours": {"Zn": "4 O at 1.92 to 1.98 Å [ZnO₄ tetrahedron, angles 102 to 118°]", "Ga": "6 O (2 at 1.92, 2 at 2.00 and 2 at 2.04 Å) [GaO₆ octahedron, angles 77 to 102°]", "As": "6 O (2 at 1.77, 2 at 1.82 and 2 at 1.98 Å) [AsO₆ octahedron, uneven bonds, angles 80 to 99°]", "O1": "1 As at 1.82 Å, 1 Zn at 1.92 Å and 1 Ga at 1.92 Å", "O2": "1 As at 1.98 Å, 1 Zn at 1.98 Å and 2 Ga at 2.00 and 2.04 Å", "O3": "1 As at 1.77 Å and 2 Zn at 1.95 and 1.96 Å"}, "shortest_distances_of_other_pairs_Å": {"Ga–Ga": 2.97, "Zn–Zn": 3.06, "Zn–Ga": 3.25}, "lowest_mixture_of_other_formulas": [{"formula": "Zn3(AsO4)2", "space_group": "P2_1/c", "share_of_atoms": 0.65, "formation_energy_eV_per_atom": -1.529, "structure_is_from": "the Materials Project"}, {"formula": "ZnGa2O4", "space_group": "Fd-3m", "share_of_atoms": 0.35, "formation_energy_eV_per_atom": -2.012, "structure_is_from": "the Materials Project"}], "energy_above_that_mixture_meV_per_atom": 37}, "structure": {"cell": {"a": 9.515, "b": 8.683, "c": 5.108, "beta": 97.12}, "sites": [["Zn", "8f", 0.1846, 0.0968, 0.293], ["Ga", "4e", 0, 0.4123, 0.25], ["As", "4e", 0, 0.7642, 0.25], ["O", "8f", 0.102, 0.2611, 0.0728], ["O", "8f", 0.1066, 0.4097, 0.6214], ["O", "8f", 0.123, 0.1034, 0.6436]], "relaxed_in": "r²SCAN", "before_relaxation": {"source": "a calculated one from the Alexandria database", "space_group": "C2/c", "cell": {"a": 9.66, "b": 8.823, "c": 5.2, "beta": 97.31}, "sites": [["Zn", "8f", 0.1835, 0.0968, 0.2951], ["Ga", "4e", 0, 0.4123, 0.25], ["As", "4e", 0, 0.7638, 0.25], ["O", "8f", 0.1019, 0.2615, 0.0743], ["O", "8f", 0.1066, 0.4098, 0.6224], ["O", "8f", 0.1237, 0.1034, 0.645]]}}, "notes_on_the_results": {"notes": ["Through its 4 O, Zn shares corners with 2 Zn (Zn–O–Zn 103°), 3 Ga and 4 As. Through its 6 O, Ga shares edges with 2 Ga and 3 As, and corners with 6 Zn. Through its 6 O, As shares edges with 3 Ga, and corners with 8 Zn.", "The formation energy is relative to hcp Zn, α-Ga, black As (not its usual form) and O₂ molecules.", "No moments survive from a start with parallel spins.", "The band gap is indirect, from a point near k = (0.12, 0.27, −0.28) to Γ. The least direct gap lies at Γ. Here k is in the reciprocal axes of the conventional cell."]}, "run_times": {"relaxation_and_ground_state": ["The learned potential PET-MAD, first guess at the structure, which DFT may not use (20 atoms): 14 s on 4 vCPUs (Intel Xeon).", "r²SCAN single point (20 atoms, 48 k-points, spin-polarised): 23 s on 4 vCPUs (AMD EPYC).", "r²SCAN single point (20 atoms, 196 k-points): 9 s on 16 vCPUs (AMD EPYC).", "r²SCAN relaxation (20 atoms, 48 k-points, 5 steps): 10 s on 16 vCPUs (AMD EPYC).", "r²SCAN single point with band energies, 2 runs (20 atoms, 48 k-points): 11 s (bands at 79 k-points) and 16 s (bands at 42 k-points) on 16 vCPUs (AMD EPYC).", "r²SCAN single point with band energies (20 atoms, 48 k-points, bands at 17 k-points): 13 s on 4 vCPUs (AMD EPYC).", "Together these used 16 vCPU-minutes."]}}